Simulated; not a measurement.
{"formula": "BaLaNi4Si2", "space_group": "P-6m2", "property": "optical response and colour of a metal", "method": {"name": "r²SCAN", "program": "dft", "known_error": "In our tests on 21 metals, its reflectance near 633 nm missed the measured one by 4 percentage points in the median, but by 19 to 28 in copper, TiN and AuAl₂, and in an earlier test by 38 in VN."}, "notes": ["The spectrum is that of independent particles, without local fields or spin–orbit coupling. The free electrons' damping isn't calculated, but taken as 0.1 eV. The transitions between bands are smeared by 0.1 eV, and their lifetimes, which would smooth peaks and dips, are left out.", "A reflectance is a flat surface's at normal incidence, and the colour is that of its mirror reflection in daylight. They and ε are means over polarisations. The film is free-standing and has that mean ε, and the sunlight is AM1.5G. The sphere is far smaller than the wavelength, and a value for a range is a mean over photon energy. The dip is the lowest clear local minimum from 390 to 750 nm, and its place is only rough.", "r²SCAN misplaces the f levels of La, so the transitions from or to them are unreliable.", "The lowest plasmon is taken as the first energy at which ε₁ rises through zero with an ε₂ under 2, or under 5 if that zero is sharp. The strongest peak of energy loss can lie far higher. Over 8 eV ε₁ often grazes zero, so the plasmon can be many eV wide, and another zero could have counted. Its energy hasn't been tested against measurement."], "structure": {"cell": {"a": 4.027, "c": 10.591}, "sites": [["Ba", "1a", 0, 0, 0], ["La", "1d", "1/3", "2/3", 0.5], ["Ni", "2g", 0, 0, 0.3011], ["Ni", "2h", "1/3", "2/3", 0.2288], ["Si", "2i", "2/3", "1/3", 0.2643]], "relaxed_in": "r²SCAN", "starting_structure": "a calculated one from the Open Quantum Materials Database"}, "values": {"unscreened_plasma_energy_of_free_electrons_eV": 4.96, "least_unscreened_plasma_energy_over_polarisations_eV": 1.84, "polarisation_of_plasmon_and_onset": "across c", "lowest_plasmon_eV": 11.91, "interband_onset_eV": null, "reflectance_percent": {"450 nm": 45, "550 nm": 51, "633 nm": 53, "650 nm": 53}, "permittivity_at_633_nm": {"ε1": -2.7, "ε2": 14}, "dip_in_reflectance": {"wavelength_nm": 490, "reflectance_percent": 44}, "interband_ε2": {"0.5 eV": 27, "0.75 eV": 16, "1 eV": 17, "1.25 eV": 18, "1.5 eV": 16, "2 eV": 13, "3 eV": 11, "5 eV": 6.1}, "plasmonic_quality_−ε1/ε2_at_633_nm": 0.19, "colour_CIELAB": {"L*": 76, "a*": 2, "b*": 6, "C*": 6}, "sunlight_absorbed_by_an_opaque_piece_percent": 43, "daylight_through_a_10_nm_film_percent": 36, "width_of_hyperbolic_range_eV": 0.26, "absorption_of_a_small_sphere_in_water_um2_per_um3": {"400 to 700 nm": 22, "700 to 1350 nm": 6.3}, "mean_interband_ε2_from_800_to_2500_nm": 18}, "ground_state": {"method": "r²SCAN", "program": "dft", "energy_above_hull_meV_per_atom": 29, "magnetic_order": "none"}, "notes_on_the_results": {"notes": ["The free electrons' plasma energy is 4.96 eV (5.9 across c and 1.8 along c). The plasmon is given for light polarised across c, where the crystal conducts best. That polarisation's ε₁ first rises through zero at 3.81 eV, but with an ε₂ of 5.3 that is too damped to count as a plasmon. The lowest zero that is sharp, or has little loss, is the plasmon at 11.91 eV.", "Up to 8 eV, the mean ε₂ of the transitions between bands has a local peak of 5.5 at 6.8 eV. For light polarised across c, the ε₂ of the transitions between bands is already over 1 at 0.3 eV, the lowest energy that is looked at, so no onset is given. A clear window, in which it stays under 1 just above the plasmon, is looked for only where the plasmon lies under 5 eV.", "At 633 nm, by axis, ε is −5.4 + 13i across c and 2.8 + 15i along c. Depending on the polarisation, it reflects 57% across c and 46% along c, a contrast of 11 points.", "Between 0.5 and 5 eV, a small sphere of it in water absorbs with its most prominent peak at 3.52 eV, where its cross-section for each volume is 52 μm² per μm³ and ε is −1.3 + 5.6i for the polarisation that absorbs most. The sphere's plasmon needs ε₁ near −3.5 and a small ε₂.", "From 0.76 eV to 1.02 eV the crystal is hyperbolic: ε₁ is negative for one polarisation and positive for another, and in both larger in size than ε₂. The loss matters least at 0.89 eV, where ε is −31 + 22i across c and 16 + 12i along c. Its lower end is set by the positive ε₁, and just beyond it ε is 11 + 11i along c. Its upper end is set by the negative ε₁, and just beyond it ε is −22 + 22i across c."]}, "run_times": {"this_property": ["r²SCAN single point with independent-particle optics (8 atoms, 484 k-points, 133 bands, k·p interpolation between the k-points): 1.7 min on 4 vCPUs (AMD EPYC)."]}}